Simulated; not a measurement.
{"formula": "Si", "space_group": "Fd-3m", "property": "a first look at the mean thermal expansion and, from orthorhombic up, each axis's", "method": {"name": "quasi-harmonic phonons in a learned potential, starting from the crystal as relaxed in r²SCAN", "program": "the learned potential PET-OMAD", "settings": {"potential": "PET-OMAD"}, "run_in": "PET-OMAD", "by_quantity": ["bulk modulus: PET-OMAD, Reuss's bound at 300 K, on a structure that the potential relaxed and DFT didn't", "Grüneisen parameter, linear thermal expansion: PET-OMAD, quasi-harmonic to first order, on a structure that the potential relaxed and DFT didn't, at 300 K", "heat capacity: PET-OMAD, quasi-harmonic to first order, at constant pressure, on a structure that the potential relaxed and DFT didn't, at 300 K", "mean linear thermal expansion: PET-OMAD, quasi-harmonic to first order, on a structure that the potential relaxed and DFT didn't"], "in_general": "The potential, not DFT, relaxes the crystal, whose phonons are calculated with it pulled and pushed. Grüneisen's relation gives the expansion, at the volume of 0 K. A potential's phonons can change erratically with strain. Which axis expands most is often wrong. The potential gives the forces and stresses. Our own scripts relax the crystal and take its compliance and force constants by finite differences, phonopy interpolates those, and the scripts sum over the modes.", "caveats": ["This first-order formula was chosen here over the full quasi-harmonic one because it matched measured expansions better, and this crystal may have been among those compared."]}, "structure": {"origin_choice": 2, "cell": {"a": 5.444}, "sites": [["Si", "8a", 0.125, 0.125, 0.125]], "relaxed_in": "r²SCAN", "starting_structure": "a measured one from the Crystallography Open Database"}, "values": {"mean_linear_thermal_expansion_at_300_K_by_a_learned_potential_in_10⁻⁶/K": 2.3, "mean_linear_thermal_expansion_from_300_to_1000_K_by_a_learned_potential_in_10⁻⁶/K": 3.5, "mean_Grüneisen_parameter_at_300_K_by_a_learned_potential": 0.36, "thermal_pressure_coefficient_at_300_K_by_a_learned_potential_in_MPa/K": 0.6, "Reuss_bulk_modulus_at_300_K_by_a_learned_potential_in_GPa": "86.5 (and 88.2 at 0 K without vibrations)", "heat_capacity_at_constant_pressure_at_300_K_by_a_learned_potential_in_J/(K·mol_of_atoms)": 20.1, "thermal_expansion_along_a_at_300_K_by_a_learned_potential_in_10⁻⁶/K": 2.3, "thermal_expansion_along_b_at_300_K_by_a_learned_potential_in_10⁻⁶/K": 2.3, "thermal_expansion_along_c_at_300_K_by_a_learned_potential_in_10⁻⁶/K": 2.3}, "notes_on_the_results": {"notes": ["Thermal expansion, quasi-harmonic to first order, in the learned potential PET-OMAD, which learned PBEsol. The potential itself relaxed the crystal, to 20.05 Å³ per atom, and every value here is for that structure, which DFT didn't relax. The phonons are on a dense mesh, with the crystal pulled and pushed a little. It leaves out electrons, spins, defects, melting and other changes of phase, and any anharmonicity beyond the modes' shift with strain.", "At 300 K the mean linear coefficient is 2.3 × 10⁻⁶/K. The mean coefficient is −1.0 at 100 K, 1.0 at 200 K, 3.0 at 400 K, 3.3 at 500 K, 3.7 at 700 K, 3.8 at 1000 K and 3.9 at 1300 K, and averages 3.5 from 300 to 1000 K. The modes and the stiffness are kept as at 0 K, so a real crystal's coefficient usually rises further when hot.", "At 300 K the coefficient is the mean Grüneisen parameter, 0.36, times the heat capacity, 1.66 J/(K cm³), over three times the bulk modulus, 86.6 GPa by Reuss's bound, all at the volume that zero-point motion gives at 0 K. The first two multiply to the thermal pressure coefficient, by which the pressure rises at fixed volume: 0.60 MPa/K.", "The lowest third of the modes, at 140 cm⁻¹ on average, have a Grüneisen parameter of −0.87, and add −2.2 × 10⁻⁶/K to the mean coefficient. For the middle third (352 cm⁻¹) those are 1.05 and 2.2, and for the highest (468 cm⁻¹) 1.32 and 2.3.", "Modes with a negative Grüneisen parameter, which stiffen as the crystal swells, take 2.4 × 10⁻⁶/K from the mean coefficient, which is 50% of what the rest adds. They lie at 137 cm⁻¹ on average.", "Zero-point motion changes the static crystal's volume by +0.51%, and warming to 300 K by a further +0.03%. That takes the bulk modulus from the static crystal's 88.2 GPa to 86.5. The heat capacity at 300 K is 20.1 J/(K·mol of atoms) at constant volume, and 20.1 at constant pressure."]}, "run_times": {"this_calculation": ["The learned potential PET-OMAD, relaxation (2 atoms): 14 s on 4 vCPUs (AMD EPYC).", "The learned potential PET-OMAD, relaxation, and quasi-harmonic phonons in supercells (2-atom unit cell): 33 s on 4 vCPUs (AMD EPYC).", "Together these used 3.1 vCPU-minutes."]}}